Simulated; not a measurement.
{"formula": "Bi7O5F11", "space_group": "C2", "property": "dielectric response", "method": {"name": "r²SCAN perturbation theory, at 0 K", "program": "dft", "known_error": "In our tests of r²SCAN on salts of Pb or Bi, without spin–orbit coupling, the static permittivity was typically 17% from the measured one and up to 68% (12 crystals), and no electronic permittivity under 10 was compared with a measurement."}, "notes": ["r²SCAN can greatly overstate the polar distortion of a salt of Pb or Bi, and the frequencies and the static permittivity may then be well off.", "The indices and the reflectance, at normal incidence, hold well below the gap and above the vibrations, and the polarisability is by Clausius and Mossotti's relation. A single permittivity is a mean over directions, and the single index and the reflectance follow from the mean electronic permittivity. The principal indices are listed lowest first, and the birefringence is their spread.", "Tensors have x along a and y in the plane of a and b, and a Born tensor is that of the atom at its site's listed position, with a row for each direction of the field. An element's sites are numbered in the structure's order.", "The listed frequencies are harmonic, at Γ and transverse, with each degenerate set given once. Stability away from Γ wasn't calculated.", "The static permittivity is for a cell that keeps its shape, so it leaves out any part from a piezoelectric strain.", "The remaining notes are on the crystal's structure and ground state.", "With spin–orbit coupling a gap in r²SCAN is usually too narrow, so it needn't be nearer the real one than the gap without."], "values": {"static_permittivity": 32.5, "electronic_permittivity": 3.95, "ionic_permittivity": 28.5, "refractive_index": 1.99, "principal_refractive_indices": [1.916, 1.982, 2.059], "birefringence": 0.143, "reflectance_below_the_gap": 0.109, "electronic_polarisability_Å3_per_formula_unit": 40.5, "static_permittivity_tensor": [[32.8, 0, -9.1], [0, 17.2, 0], [-9.1, 0, 47.4]], "electronic_permittivity_tensor": [[3.93, 0, 0.03], [0, 3.67, 0], [0.03, 0, 4.23]], "born_charges_e": [{"site": "Bi1", "mean": 3.96, "tensor": [[3.79, 0, 0.15], [0, 3.83, 0], [0.32, 0, 4.24]]}, {"site": "Bi2", "mean": 4.39, "tensor": [[4.23, 0.05, 0.08], [0.06, 3.8, 0.04], [0.09, -0.02, 5.15]]}, {"site": "Bi3", "mean": 4.41, "tensor": [[4.37, -0.05, -0.22], [-0.01, 3.95, 0.11], [-0.34, 0.1, 4.9]]}, {"site": "Bi4", "mean": 4.43, "tensor": [[4.95, -0.23, -0.02], [0.09, 4.1, 0.01], [0.06, 0.27, 4.24]]}, {"site": "O1", "mean": -2.56, "tensor": [[-2.54, 0, 0.2], [0, -1.76, 0], [0.19, 0, -3.39]]}, {"site": "O2", "mean": -2.53, "tensor": [[-2.55, -0.27, -0.03], [-0.27, -1.76, -0.21], [0.02, -0.19, -3.27]]}, {"site": "O3", "mean": -2.35, "tensor": [[-2.06, 0.98, -0.72], [0.7, -1.59, 0.07], [-0.59, -0.26, -3.4]]}, {"site": "F1", "mean": -1.68, "tensor": [[-1.44, 0, 0.23], [0, -2.06, 0], [0.18, 0, -1.52]]}, {"site": "F2", "mean": -1.65, "tensor": [[-1.54, 0.04, 0.23], [0.16, -2.09, 0.07], [0.27, 0.07, -1.31]]}, {"site": "F3", "mean": -1.67, "tensor": [[-1.49, -0.73, -0.38], [-0.62, -1.52, -0.05], [-0.3, 0.24, -1.98]]}, {"site": "F4", "mean": -1.65, "tensor": [[-2.0, 0.48, 0.69], [-0.01, -1.71, -0.69], [0.37, -0.62, -1.25]]}, {"site": "F5", "mean": -1.59, "tensor": [[-1.67, 0.69, -0.19], [0.62, -1.67, 0.27], [-0.15, 0.33, -1.43]]}, {"site": "F6", "mean": -1.65, "tensor": [[-2.14, -0.38, 0.26], [-0.57, -1.52, -0.43], [0.22, -0.65, -1.3]]}], "infrared_active_frequencies_cm-1": [48, 52, 55, 64, 67, 71, 75, 83, 85, 92, 96, 97, 109, 115, 121, 121, 124, 127, 131, 134, 143, 143, 148, 150, 153, 155, 161, 168, 170, 171, 184, 185, 189, 190, 194, 199, 209, 213, 214, 219, 228, 230, 243, 246, 268, 268, 282, 290, 300, 309, 319, 333, 337, 339, 366, 385, 415, 449, 449, 474, 502, 517, 531, 544, 592, 595], "permittivity_that_each_adds": [3.44, 0.02, 2.83, 0.0, 2.42, 0.09, 0.01, 0.29, 0.0, 0.25, 0.0, 0.82, 0.01, 0.14, 0.09, 1.49, 0.22, 2.17, 1.89, 0.02, 0.0, 1.3, 0.06, 0.68, 1.97, 0.0, 2.35, 0.4, 0.37, 0.61, 0.22, 0.05, 0.66, 0.06, 0.03, 0.24, 0.21, 0.56, 0.3, 0.0, 0.02, 0.06, 0.15, 0.53, 0.0, 0.27, 0.01, 0.01, 0.02, 0.2, 0.08, 0.01, 0.38, 0.14, 0.0, 0.01, 0.0, 0.0, 0.02, 0.02, 0.08, 0.1, 0.04, 0.01, 0.01, 0.03], "other_optical_frequencies_cm-1": [], "highest_polar_longitudinal_frequency_cm-1": 617}, "measured": ["Measured: highest zone-centre phonon 595 cm⁻¹ (Raman spectroscopy)."], "structure": {"cell": {"a": 13.547, "b": 5.536, "c": 9.178, "beta": 95.73}, "sites": [["Bi", "2a", 0, 0, 0], ["Bi", "4c", 0.0693, 0.6078, 0.7119], ["Bi", "4c", 0.1251, 0.0232, 0.4206], ["Bi", "4c", 0.193, 0.5953, 0.1392], ["O", "2b", 0, 0.8096, 0.5], ["O", "4c", 0.0573, 0.8233, 0.2257], ["O", "4c", 0.107, 0.7295, 0.9499], ["F", "2b", 0, 0.3037, 0.5], ["F", "4c", 0.0578, 0.3321, 0.2169], ["F", "4c", 0.1418, 0.972, 0.6918], ["F", "4c", 0.179, 0.2434, 0.981], ["F", "4c", 0.1894, 0.6587, 0.4643], ["F", "4c", 0.2439, 0.9671, 0.2419]], "relaxed_in": "r²SCAN", "starting_structure": "a measured one from the Crystallography Open Database"}, "ground_state": {"method": "r²SCAN", "program": "dft", "energy_above_hull_meV_per_atom": 0, "magnetic_order": "none"}, "notes_on_the_results": {"notes": ["Of the 28.5 that the ions add to the mean permittivity, 3.44 comes from the vibration at 48 cm⁻¹ (kinetic energy 64% Bi and 34% F), 2.83 from that at 55 cm⁻¹ (92% Bi) and 2.42 from that at 67 cm⁻¹ (66% Bi and 32% F). The polar vibrations' mean frequency, weighted by what each adds and taken over inverse squares, is 85 cm⁻¹.", "The lowest optical vibration's kinetic energy is 64% Bi and 34% F, and the highest one's 93% O.", "The remaining notes are on the crystal's structure and ground state.", "Without spin–orbit coupling, a wide gap in r²SCAN of an oxide of Bi is typically within about 10% of the measured edge of absorption."]}, "run_times": {"this_property": ["r²SCAN DFPT Γ-point phonons, permittivity and Born charges with their ground state (23 atoms, 30 k-points, further k-points of its own for the field's response): 84 s on 16 vCPUs (AMD EPYC)."]}}